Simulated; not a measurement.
{"formula": "SrHfRh", "space_group": "P4/nmm", "property": "electric field gradients and quadrupole couplings", "method": {"name": "r²SCAN", "program": "dft", "known_error": "In our tests on 74 crystals, 83 quadrupole couplings of various elements lay typically 10% from the measured ones, and within 25% four times in five, though small ones can be far off."}, "notes": ["The gradients are for atoms at rest. Vzz is the tensor's principal value of largest size. A coupling is the size of eQVzz/h, for the isotope's tabulated quadrupole moment Q (Stone, IAEA, INDC(NDS)-0833, 2021).", "Spin–orbit coupling is left out, which can move the gradients at and beside Hf. In our tests it moved some heavy elements' by next to nothing, and Bi's in Bi₂Se₃ by over half."], "caution": "Some of these results are doubtful; see the notes after them.", "values": {"sites": {"Sr": {"Vzz_1e21_V_per_m2": -0.38, "asymmetry": 0.0, "isotope": "87Sr", "quadrupole_coupling_size_MHz": 2.78, "highest_NQR_line_MHz": 0.463}, "Hf": {"Vzz_1e21_V_per_m2": 16.9, "asymmetry": 0.0, "Vzz_axis": "along c", "isotope": "177Hf", "quadrupole_coupling_size_MHz": 1373, "highest_NQR_line_MHz": 294}, "Rh": {"Vzz_1e21_V_per_m2": -5.51, "asymmetry": 0.0}}}, "structure": {"origin_choice": 2, "cell": {"a": 4.51, "c": 8.114}, "sites": [["Sr", "2c", 0.25, 0.25, 0.3463], ["Hf", "2a", 0.75, 0.25, 0], ["Rh", "2c", 0.25, 0.25, 0.8287]], "relaxed_in": "r²SCAN", "starting_structure": "a calculated one from the Alexandria database"}, "ground_state": {"method": "r²SCAN", "program": "dft", "energy_above_hull_meV_per_atom": 123, "magnetic_order": "none"}, "notes_on_the_results": {"notes": ["At Sr and Rh, a coarser mesh of k-points may change the gradient by up to a quarter, or by 0.04 × 10²¹ V/m² where it is small."]}, "run_times": {"this_property": ["r²SCAN single point with electric field gradients (6 atoms, 2,268 k-points): 28 s on 16 vCPUs (Intel Xeon).", "r²SCAN single point with electric field gradients (6 atoms, 1,152 k-points): 48 s on 4 vCPUs (Intel Xeon).", "Together these used 11 vCPU-minutes."]}}